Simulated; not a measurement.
{"formula": "Zr2FeRu", "space_group": "P4/mmm", "property": "altermagnetism and spin splitting", "method": {"name": "r²SCAN", "program": "dft", "known_error": "Its classing of a given order agreed with a second analysis for all 137 antiferromagnets in our tests, so it is as sure as the calculated order and structure."}, "notes": ["The remaining notes are on the crystal's structure and ground state.", "r²SCAN puts the magnetic metals Cr, Fe and Co too low in energy beside many of their compounds, so one that has been made can seem unstable, most of all where that element is among its competing phases.", "r²SCAN can give a metal moments that are too large, or that the real one lacks, and can choose the wrong order."], "structure": {"cell": {"a": 3.233, "c": 6.415}, "sites": [["Zr", "2g", 0, 0, 0.2443], ["Fe", "1c", 0.5, 0.5, 0], ["Ru", "1d", 0.5, 0.5, 0.5]], "relaxed_in": "r²SCAN", "starting_structure": "a calculated one from the Alexandria database"}, "values": {"is_altermagnet": false, "largest_spin_moment_within_a_sphere_μB": 1.43}, "ground_state": {"method": "r²SCAN", "program": "dft", "energy_above_hull_meV_per_atom": 60, "magnetic_order": "antiferromagnetic"}, "notes_on_the_results": {"notes": ["In the calculated order, spins are parallel out to 4.57 Å, and opposed in all of the Fe–Fe pairs at 6.42 Å and in none at 6.47 Å. The real crystal's pattern can be another.", "It isn't an altermagnet, since a translation takes one spin's atoms to the other's, which makes the two spins' bands the same at every k-point. None of the orders that were searched is one."]}}